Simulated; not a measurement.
{"formula": "ZrO(SeO4)", "space_group": "C2/c", "property": "Bader charges", "method": {"name": "r²SCAN, with Bader's analysis of the density", "program": "our DFT code", "known_error": "In our tests on over 100 crystals, our DFT code's and VASP's mean charges of an element differed by 0.01 e in the median, and by about 0.3 e at most, in perchlorates, where our DFT code's match a calculation with all the electrons."}, "notes": ["Sites are numbered by element in the order of the structure's list, and are given only where an element's atoms differ by 0.05 e or more.", "A Bader charge is not an oxidation state: in a salt it's usually smaller, and in an alloy it also counts how the atoms share the space.", "Our own script averages the atoms' charges, and gives any maximum of the density on a bond between two like atoms of a non-metal or metalloid to those atoms.", "The remaining notes are on the crystal's structure and ground state.", "The gap in r²SCAN is typically 20 to 30% too narrow, by our tests."], "structure": {"cell": {"a": 7.975, "b": 7.741, "c": 7.705, "beta": 119.18}, "sites": [["Zr", "4a", 0, 0, 0], ["Se", "4e", 0, 0.3873, 0.25], ["O", "4e", 0, 0.9393, 0.25], ["O", "8f", -0.0093, 0.2697, 0.067], ["O", "8f", 0.1888, 0.511, 0.3402]], "relaxed_in": "r²SCAN", "starting_structure": "a calculated one from the Alexandria database"}, "values": {"mean_charges_e": {"Zr": 2.74, "Se": 3.08, "O": -1.16}, "charges_of_unlike_sites_e": {"O1": -1.26, "O2": -1.14, "O3": -1.14}, "mean_basin_volumes_Å3": {"Zr": 10.4, "Se": 8.1, "O": 17.0}}, "ground_state": {"method": "r²SCAN", "program": "our DFT code", "energy_above_hull_meV_per_atom": 65, "magnetic_order": "none"}, "run_times": {"this_property": ["Our DFT code, r²SCAN single point with Bader charges (14 atoms, 180 k-points): 27 s on 4 vCPUs (AMD EPYC)."]}}